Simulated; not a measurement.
{"formula": "LuY7O12", "space_group": "I2_12_12_1", "property": "Seebeck coefficient against doping and temperature", "of": {"carriers": "electrons"}, "method": {"name": "Boltzmann equation at a constant relaxation time, on r²SCAN's bands with spin–orbit coupling", "program": "The DFT code and BoltzTraP2 26.3.1", "known_error": "In our only tests with gaps over 1 eV in r²SCAN, on three oxides and TiCoSb, whose gaps reach 2.2 eV, it fell short of all 14 measured coefficients, typically by a third."}, "notes": ["BoltzTraP2 interpolated the bands from 75 k-points that symmetry leaves distinct, and misses further points near the edges by about 1 meV.", "Each mass is that of one parabolic band with as many electrons and the same conductivity or Seebeck coefficient.", "The values without an axis are for grains of all orientations side by side.", "While one sign of carrier conducts, the coefficient depends on how the relaxation time changes with energy, and not on its length. The second set of values has scattering in proportion to the density of states, which in doped crystals missed measurements by more, nearly always falling short, and sometimes had the wrong sign.", "The highest power factor is sought among the dopings of 10¹⁷ to 10²¹ per cm³ that give the coefficient the carriers' own sign, and leave the Fermi level within 0.5 eV of the gap.", "Doping only moves the Fermi level in the static crystal's bands, which is crude at 10²¹ per cm³. Phonon drag and polarons are left out, and whether the crystal can be so doped or so heated isn't calculated.", "The remaining notes are on the crystal's structure and ground state.", "The gap in r²SCAN is typically 20 to 30% too narrow, by our tests."], "structure": {"cell": {"a": 10.577, "b": 10.575, "c": 10.584}, "sites": [["Lu", "4a", 0.033, 0, 0.25], ["Y", "4a", 0.5325, 0, 0.25], ["Y", "4b", 0.25, 0.0313, 0], ["Y", "4b", 0.25, 0.5325, 0], ["Y", "4c", 0, 0.25, 0.4664], ["Y", "4c", 0, 0.25, 0.9685], ["Y", "8d", 0.2485, 0.2502, 0.2491], ["O", "8d", 0.1069, 0.1487, 0.1215], ["O", "8d", 0.1101, 0.3478, 0.6199], ["O", "8d", 0.1181, 0.3929, 0.3466], ["O", "8d", 0.1205, 0.1093, 0.8487], ["O", "8d", 0.1512, 0.1199, 0.3894], ["O", "8d", 0.1518, 0.3796, 0.8912]], "relaxed_in": "r²SCAN", "starting_structure": "a guess, made by putting other elements into another crystal's structure, and relaxing or resizing it with learned potentials"}, "values": {"net_doping_per_cm3": [1e+18, 1e+19, 1e+20, 1e+21], "seebeck_coefficient_microvolt_per_K": {"300 K": [-414, -223, -74, -11], "600 K": [-506, -310, -135, -28], "900 K": [-563, -366, -181, -50]}, "seebeck_coefficient_with_scattering_by_density_of_states_microvolt_per_K": {"300 K": [-362, -176, -43, 57], "600 K": [-452, -257, -88, 52], "900 K": [-504, -308, -124, 29]}, "seebeck_coefficient_by_axis_microvolt_per_K": {"a": {"300 K": [-414, -223, -74, -10], "600 K": [-506, -310, -135, -26], "900 K": [-562, -366, -180, -49]}, "b": {"300 K": [-414, -223, -74, -9], "600 K": [-506, -310, -135, -25], "900 K": [-562, -365, -180, -48]}, "c": {"300 K": [-414, -223, -74, -15], "600 K": [-506, -310, -135, -31], "900 K": [-563, -366, -182, -53]}}, "conductivity_over_relaxation_time_1e18_per_ohm_m_s": {"300 K": [0.05, 0.5, 4.6, 26], "600 K": [0.047, 0.46, 4.4, 23], "900 K": [0.042, 0.41, 3.9, 20]}, "conductivity_over_relaxation_time_by_axis_1e18_per_ohm_m_s": {"a": {"300 K": [0.05, 0.5, 4.6, 26], "600 K": [0.047, 0.47, 4.4, 23], "900 K": [0.042, 0.42, 3.9, 20]}, "b": {"300 K": [0.05, 0.5, 4.6, 25], "600 K": [0.047, 0.47, 4.4, 23], "900 K": [0.042, 0.42, 3.9, 19]}, "c": {"300 K": [0.05, 0.49, 4.5, 27], "600 K": [0.046, 0.46, 4.3, 23], "900 K": [0.041, 0.41, 3.8, 20]}}, "fermi_level_above_the_conduction_band_bottom_eV": {"300 K": [-0.06, 0.01, 0.13, 0.48], "600 K": [-0.18, -0.05, 0.11, 0.44], "900 K": [-0.32, -0.14, 0.08, 0.39]}, "conductivity_mass_in_electron_masses": {"300 K": [0.56, 0.57, 0.62, 1.1], "600 K": [0.6, 0.61, 0.65, 1.2], "900 K": [0.67, 0.68, 0.73, 1.4]}, "seebeck_mass_in_electron_masses": {"300 K": [0.54, 0.54, 0.55, 0.38], "600 K": [0.55, 0.55, 0.57, 0.46], "900 K": [0.57, 0.57, 0.58, 0.56]}, "highest_power_factor_over_relaxation_time_1e10_W_per_m_K2_s": {"300 K": 2.9, "600 K": 7.9, "900 K": 13}, "doping_at_that_power_factor_per_cm3": {"300 K": 3e+19, "600 K": 9e+19, "900 K": 1e+20}, "seebeck_coefficient_at_that_power_factor_microvolt_per_K": {"300 K": -136, "600 K": -140, "900 K": -154}, "gap_of_these_bands_eV": 4.43}, "ground_state": {"method": "r²SCAN", "program": "dft", "energy_above_hull_meV_per_atom": 1, "magnetic_order": "none"}, "notes_on_the_results": {"notes": ["The bands have a gap of 4.43 eV, against a gap of 4.54 eV without spin–orbit coupling.", "Within 0.3 eV of their bottom, the conduction bands have minima at Γ (one valley)."]}, "run_times": {"this_property": ["r²SCAN+SOC single point with band energies, 3 runs (40 atoms, 3×3×3 k-mesh): from 2.3 min (bands at 17 k-points) to 3.4 min (bands at 59 k-points) on 16 vCPUs (Intel Xeon), summing to 8.7 min.", "BoltzTraP2, band interpolation and Boltzmann transport (40 atoms, 78 bands, 75 irreducible k-points): 14 s on 4 vCPUs (AMD EPYC).", "BoltzTraP2, band interpolation and search for valleys (40 atoms, 78 bands, 75 irreducible k-points): 3 s on 4 vCPUs (AMD EPYC).", "Together these used 2.3 vCPU-hours."]}}